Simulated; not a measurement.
{"material": "amorphous HfTiO₄ on Si", "family": "amorphous insulators on silicon, germanium and other cubic channels", "design": {"channel": "Si", "host": "Ti", "guest": "Hf", "share": 0.5, "nitrogen": 0}, "what": "one periodic stack of amorphous HfTiO₄ and Si(001), with two interfaces", "formula": "Hf19Ti19O92Si88", "method": "A stack is periodic, with two abrupt interfaces on Si(001), and has no native oxide, interlayer, hydrogen or fixed charge. The insulator has just enough extra anions to take the electrons of the faces' cut bonds. The insulator was melted and quenched between the faces by the learned potential PET-MAD, with every mass set to 25 u, under restraints that keep the channel whole, its back bonds free of anions, the anions apart and the film unpolarised. Then r²SCAN relaxed it for up to about eight steps at one k-point, with the channel's inner planes held, and lined up the two sides by the potentials at their atoms. The insulator's edges are medians over 6 cells of the glass alone, which PET-MAD quenched and r²SCAN relaxed. They are from PBE0 with 1/ε∞ of exact exchange, in one snapshot of PET-MAD's zero-point and 300 K vibrations. The channel's edges are HSE06's at r²SCAN's lattice, with the valence edge raised as spin–orbit coupling raises r²SCAN's. The code is our DFT code, but for the channel's lattice and spin–orbit shift and the glass's ε∞, which are VASP's.", "check_against_measurements": {"summary": "This method failed its check, against internal photoemission from one group on 12 channels and photoemission from seven groups on silicon. Between channels, a change in the insulator's conduction edge over the channel's valence edge was 0.68 eV off (root mean square), where 0.5 was allowed and predicting no change gives 0.70. A change of insulator was 0.69 eV off for electrons, against 0.64, and 0.87 for holes, against 0.92. Without silica, both were about twice as far off as predicting no change. Against internal photoemission, the conduction edges of insulators other than silica lay 0.5 eV too low on silicon, on average, and 0.5 eV too high on germanium. Barriers for holes were 0.7 eV too high on average, and Al₂O₃'s and HfO₂'s on silicon 0.9 to 2.3 eV too high. Nine of the alloy channels weren't compared, SiGe among them. The channel's gap, which the barrier for electrons subtracts, is unchecked, as are the density, the permittivity and the bonds.", "properties": {}}, "caveats": ["The potential feels no long-range field, and it sets where the ions near the interface end up, and so the interface's dipole. Melting eight pairs again in r²SCAN moved their mean barriers by up to 0.7 eV, and the standard errors leave that out.", "A stack has a gap if r²SCAN gives it over 0.3 eV at its one k-point. The others are averaged in, and the mean is unsound if they are the majority.", "By our own rule, a cell is partly crystallised if its cations' strongest Bragg peak is over half a perfect crystal's. Glassy ones have 0.15 to 0.4 of it, and some lie between.", "The hybrid's gaps of these glasses can miss those of real films by about 2 eV either way. Silica's is 9.9 eV against a measured 8.9 (Afanas'ev and Stesmans, 2000)."], "against_photoemission": "This very pair wasn't compared. In the check's Al₂Hf₂O₇ on Si, the insulator's conduction edge over the channel's valence edge is 0.76 eV below one group's measured value, and the barrier for holes is 1.77 eV above one group's measured value. In the check's HfO₂ on Si, the insulator's conduction edge over the channel's valence edge is 0.65 eV below the median of 3 series of measurements (whose values span 0.1 eV), and the barrier for holes is 1.12 eV above the median of 6 series of measurements (whose values span 0.6 eV). In the check's Hf₀.₇Si₀.₃O₂ on Si, the insulator's conduction edge over the channel's valence edge is 0.37 eV below the median of 2 series of measurements (whose values span 0.5 eV), and the barrier for holes is 1.20 eV above the median of 2 series of measurements (whose values span 0.6 eV). In the check's Hf₀.₉Si₀.₁O₂ on Si, the insulator's conduction edge over the channel's valence edge is 0.25 eV below one group's measured value, and the barrier for holes is 0.63 eV above one group's measured value. In the check's TiO₂ on Si, the barrier for holes is 1.13 eV above one group's measured value. This design may miss by another amount.", "this_stack": {"electron_barrier_ev": null, "hole_barrier_ev": null, "r2scan_gap_at_one_k_point_ev": 0.12}, "mean_of_all_stacks": {"electron_barrier_ev": null, "hole_barrier_ev": null, "percent_with_a_gap": 40.0}, "partly_crystallised": false, "strongest_bragg_peak_of_the_cations": 0.253, "mean_atom_of_the_channel_faces": {"bonds_to_insulator_anions": 2.0, "bonds_to_insulator_cations": 0.0, "bonds_along_the_face": 0.0, "share_with_under_four_bonds": 0.0}, "largest_force_left_ev_angstrom": 0.09, "quench_ps": 13.8, "structure_from_learned_potential": {"lattice_angstrom": [[10.88, 0.0, 0.0], [0.0, 10.88, 0.0], [0.0, 0.0, 30.632]], "sites_fractional": [["Si", 0.9876, 0.9682, 0.4441], ["Si", 0.2614, 0.2778, 0.4487], ["Si", 0.9786, 0.4736, 0.4495], ["Si", 0.2677, 0.7726, 0.4395], ["Si", 0.4698, 0.9809, 0.4419], ["Si", 0.7667, 0.2668, 0.4477], ["Si", 0.483, 0.4717, 0.4482], ["Si", 0.7722, 0.7699, 0.4395], ["Si", 0.1227, 0.378, 0.4019], ["Si", 0.3636, 0.1292, 0.4016], ["Si", 0.1256, 0.8742, 0.395], ["Si", 0.3789, 0.6194, 0.4026], ["Si", 0.6243, 0.3699, 0.4015], ["Si", 0.8792, 0.1244, 0.4043], ["Si", 0.6225, 0.878, 0.3996], ["Si", 0.8796, 0.6194, 0.4008], ["Si", 0.0012, 0.2487, 0.3572], ["Si", 0.2489, 0.0043, 0.3541], ["Si", 0.9991, 0.7447, 0.3543], ["Si", 0.2489, 0.5013, 0.3567], ["Si", 0.4977, 0.2473, 0.3565], ["Si", 0.7515, 0.0039, 0.3567], ["Si", 0.5, 0.7471, 0.3562], ["Si", 0.7482, 0.4987, 0.3565], ["Si", 0.125, 0.125, 0.3108], ["Si", 0.375, 0.375, 0.3108], ["Si", 0.125, 0.625, 0.3108], ["Si", 0.375, 0.875, 0.3108], ["Si", 0.625, 0.125, 0.3108], ["Si", 0.875, 0.375, 0.3108], ["Si", 0.625, 0.625, 0.3108], ["Si", 0.875, 0.875, 0.3108], ["Si", 0.0, 0.0, 0.2664], ["Si", 0.25, 0.25, 0.2664], ["Si", 0.0, 0.5, 0.2664], ["Si", 0.25, 0.75, 0.2664], ["Si", 0.5, 0.0, 0.2664], ["Si", 0.75, 0.25, 0.2664], ["Si", 0.5, 0.5, 0.2664], ["Si", 0.75, 0.75, 0.2664], ["Si", 0.125, 0.375, 0.222], ["Si", 0.375, 0.125, 0.222], ["Si", 0.125, 0.875, 0.222], ["Si", 0.375, 0.625, 0.222], ["Si", 0.625, 0.375, 0.222], ["Si", 0.875, 0.125, 0.222], ["Si", 0.625, 0.875, 0.222], ["Si", 0.875, 0.625, 0.222], ["Si", 0.0, 0.25, 0.1776], ["Si", 0.25, 0.0, 0.1776], ["Si", 0.0, 0.75, 0.1776], ["Si", 0.25, 0.5, 0.1776], ["Si", 0.5, 0.25, 0.1776], ["Si", 0.75, 0.0, 0.1776], ["Si", 0.5, 0.75, 0.1776], ["Si", 0.75, 0.5, 0.1776], ["Si", 0.125, 0.125, 0.1332], ["Si", 0.375, 0.375, 0.1332], ["Si", 0.125, 0.625, 0.1332], ["Si", 0.375, 0.875, 0.1332], ["Si", 0.625, 0.125, 0.1332], ["Si", 0.875, 0.375, 0.1332], ["Si", 0.625, 0.625, 0.1332], ["Si", 0.875, 0.875, 0.1332], ["Si", 0.0001, 0.0005, 0.0864], ["Si", 0.2517, 0.2477, 0.0872], ["Si", 0.9959, 0.5059, 0.0909], ["Si", 0.2501, 0.75, 0.0884], ["Si", 0.4926, 0.0074, 0.0866], ["Si", 0.7552, 0.2456, 0.0902], ["Si", 0.4996, 0.5015, 0.0887], ["Si", 0.746, 0.7555, 0.0872], ["Si", 0.1194, 0.378, 0.0493], ["Si", 0.3763, 0.1365, 0.0363], ["Si", 0.1296, 0.877, 0.0423], ["Si", 0.3754, 0.625, 0.0434], ["Si", 0.632, 0.3746, 0.0493], ["Si", 0.8765, 0.128, 0.0413], ["Si", 0.6167, 0.8804, 0.0427], ["Si", 0.8785, 0.6334, 0.0449], ["Si", 0.9827, 0.2831, 0.0003], ["Si", 0.2684, 0.9801, 0.9945], ["Si", 0.0256, 0.7298, 0.9989], ["Si", 0.2272, 0.5116, 0.004], ["Si", 0.5328, 0.2585, 0.9955], ["Si", 0.7182, 0.0313, 0.0006], ["Si", 0.4749, 0.7702, 0.9977], ["Si", 0.7719, 0.4833, 0.0062], ["O", 0.8021, 0.16, 0.8066], ["O", 0.6244, 0.1401, 0.9832], ["Hf", 0.0177, 0.5851, 0.7891], ["O", 0.4497, 0.5785, 0.8817], ["Hf", 0.0311, 0.5805, 0.6766], ["Hf", 0.5946, 0.493, 0.9168], ["O", 0.6313, 0.6719, 0.6937], ["O", 0.7713, 0.9606, 0.9572], ["O", 0.8109, 0.1947, 0.7231], ["O", 0.9248, 0.9185, 0.6781], ["Ti", 0.5468, 0.9687, 0.8409], ["Ti", 0.0841, 0.6733, 0.9072], ["O", 0.2776, 0.2646, 0.7529], ["Hf", 0.1567, 0.3672, 0.9139], ["Ti", 0.569, 0.4717, 0.7649], ["O", 0.0493, 0.5137, 0.9101], ["Ti", 0.6529, 0.6144, 0.5255], ["O", 0.9933, 0.7652, 0.9479], ["O", 0.1277, 0.9353, 0.8495], ["Hf", 0.6659, 0.2361, 0.8407], ["O", 0.587, 0.8192, 0.8687], ["O", 0.3726, 0.8723, 0.4551], ["Ti", 0.1493, 0.2908, 0.5508], ["O", 0.341, 0.733, 0.8305], ["O", 0.2619, 0.4347, 0.9603], ["O", 0.2461, 0.4385, 0.8608], ["O", 0.5973, 0.0866, 0.7256], ["O", 0.6385, 0.0161, 0.563], ["O", 0.6948, 0.4303, 0.7114], ["Hf", 0.3774, 0.2877, 0.6059], ["Hf", 0.4271, 0.1312, 0.7607], ["O", 0.0541, 0.6991, 0.7332], ["O", 0.7201, 0.705, 0.4829], ["O", 0.9655, 0.474, 0.7343], ["O", 0.4201, 0.7073, 0.627], ["O", 0.2409, 0.717, 0.9138], ["O", 0.4194, 0.433, 0.647], ["Ti", 0.493, 0.5978, 0.6613], ["Hf", 0.2782, 0.8341, 0.6237], ["O", 0.9625, 0.948, 0.7724], ["O", 0.1878, 0.7357, 0.4823], ["O", 0.4162, 0.7726, 0.7157], ["Hf", 0.3323, 0.3872, 0.7054], ["O", 0.7866, 0.5481, 0.5541], ["Ti", 0.1217, 0.0559, 0.8974], ["O", 0.5137, 0.1862, 0.6493], ["O", 0.3676, 0.0377, 0.7077], ["O", 0.2063, 0.8428, 0.567], ["O", 0.128, 0.6201, 0.9901], ["O", 0.8735, 0.8732, 0.4533], ["O", 0.1637, 0.9685, 0.6495], ["O", 0.3757, 0.8781, 0.9806], ["O", 0.8516, 0.8574, 0.8638], ["O", 0.4173, 0.9568, 0.6183], ["O", 0.2093, 0.8452, 0.7633], ["Ti", 0.7435, 0.5471, 0.6702], ["Ti", 0.3355, 0.5446, 0.8334], ["Hf", 0.5915, 0.8664, 0.5941], ["O", 0.5173, 0.1461, 0.8194], ["O", 0.7388, 0.8713, 0.7264], ["O", 0.39, 0.9401, 0.8681], ["Ti", 0.8964, 0.3102, 0.6213], ["O", 0.6127, 0.652, 0.7831], ["Hf", 0.7919, 0.0301, 0.7581], ["O", 0.8727, 0.3816, 0.9896], ["O", 0.0011, 0.2002, 0.6449], ["O", 0.5099, 0.0495, 0.4865], ["O", 0.0583, 0.9742, 0.4913], ["O", 0.1762, 0.1985, 0.8816], ["Hf", 0.0803, 0.8945, 0.71], ["O", 0.5484, 0.5145, 0.4933], ["O", 0.2639, 0.3926, 0.568], ["Ti", 0.7867, 0.8299, 0.6676], ["O", 0.676, 0.9176, 0.7997], ["O", 0.9212, 0.4554, 0.8167], ["O", 0.4332, 0.5422, 0.7226], ["O", 0.8686, 0.373, 0.459], ["Hf", 0.575, 0.8035, 0.7458], ["O", 0.1892, 0.2454, 0.4943], ["Ti", 0.2892, 0.8949, 0.8146], ["O", 0.4535, 0.929, 0.7862], ["Ti", 0.1503, 0.1358, 0.652], ["O", 0.4997, 0.3071, 0.7323], ["O", 0.7013, 0.5417, 0.9656], ["O", 0.9792, 0.738, 0.5384], ["O", 0.2095, 0.1747, 0.5907], ["O", 0.2144, 0.5708, 0.7855], ["O", 0.5103, 0.7085, 0.951], ["Hf", 0.721, 0.7204, 0.8355], ["O", 0.7074, 0.5928, 0.8759], ["O", 0.6643, 0.3473, 0.8885], ["O", 0.0317, 0.5093, 0.4971], ["O", 0.6276, 0.5364, 0.6296], ["O", 0.8927, 0.4535, 0.652], ["O", 0.056, 0.5922, 0.6125], ["Ti", 0.5904, 0.1375, 0.5273], ["O", 0.1991, 0.0132, 0.9486], ["Hf", 0.4123, 0.7588, 0.8964], ["Ti", 0.808, 0.9889, 0.9012], ["O", 0.0557, 0.2579, 0.9554], ["O", 0.2025, 0.5173, 0.6972], ["O", 0.8631, 0.6746, 0.6754], ["O", 0.7085, 0.2162, 0.4933], ["O", 0.1826, 0.754, 0.6747], ["O", 0.4873, 0.2359, 0.5581], ["O", 0.6124, 0.912, 0.6613], ["O", 0.6727, 0.0651, 0.876], ["O", 0.7591, 0.8134, 0.6096], ["Ti", 0.1513, 0.1607, 0.7675], ["O", 0.0254, 0.2445, 0.7859], ["O", 0.7446, 0.2612, 0.6332], ["O", 0.565, 0.728, 0.5533], ["O", 0.9896, 0.3509, 0.5694], ["O", 0.1119, 0.086, 0.7157], ["O", 0.5104, 0.355, 0.9567], ["Ti", 0.1027, 0.83, 0.5213], ["O", 0.3754, 0.3714, 0.4605], ["O", 0.8824, 0.719, 0.7982], ["O", 0.269, 0.2542, 0.6638], ["O", 0.2697, 0.0693, 0.7964], ["O", 0.9509, 0.0663, 0.8997], ["O", 0.4527, 0.4517, 0.8041], ["Hf", 0.8756, 0.3404, 0.7698], ["Ti", 0.4887, 0.0294, 0.6687], ["Hf", 0.2643, 0.6773, 0.7323], ["O", 0.0624, 0.7035, 0.8458], ["Hf", 0.6543, 0.2495, 0.692], ["O", 0.6867, 0.3715, 0.7922], ["Ti", 0.9817, 0.8492, 0.8245], ["Hf", 0.9667, 0.5628, 0.5563]]}, "structure_after_r2scan": {"lattice_angstrom": [[10.88, 0.0, 0.0], [0.0, 10.88, 0.0], [0.0, 0.0, 30.632]], "sites_fractional": [["Si", 0.9897, 0.9652, 0.4444], ["Si", 0.2664, 0.2763, 0.4473], ["Si", 0.9814, 0.4723, 0.4479], ["Si", 0.2695, 0.7707, 0.4381], ["Si", 0.4701, 0.9776, 0.441], ["Si", 0.7707, 0.2676, 0.4451], ["Si", 0.4853, 0.4706, 0.4474], ["Si", 0.7724, 0.7701, 0.4396], ["Si", 0.1255, 0.3768, 0.4014], ["Si", 0.3663, 0.1274, 0.4013], ["Si", 0.1262, 0.8729, 0.3949], ["Si", 0.381, 0.6182, 0.4024], ["Si", 0.6255, 0.3698, 0.4007], ["Si", 0.8829, 0.1225, 0.4042], ["Si", 0.6233, 0.8768, 0.3995], ["Si", 0.88, 0.6196, 0.4013], ["Si", 0.002, 0.2484, 0.3567], ["Si", 0.2489, 0.0038, 0.3539], ["Si", 0.9987, 0.7446, 0.3542], ["Si", 0.2503, 0.5014, 0.3562], ["Si", 0.4984, 0.2474, 0.356], ["Si", 0.7525, 0.0034, 0.3566], ["Si", 0.5005, 0.7471, 0.3558], ["Si", 0.749, 0.4993, 0.3562], ["Si", 0.125, 0.125, 0.3108], ["Si", 0.375, 0.375, 0.3108], ["Si", 0.125, 0.625, 0.3108], ["Si", 0.375, 0.875, 0.3108], ["Si", 0.625, 0.125, 0.3108], ["Si", 0.875, 0.375, 0.3108], ["Si", 0.625, 0.625, 0.3108], ["Si", 0.875, 0.875, 0.3108], ["Si", 0.0, 0.0, 0.2664], ["Si", 0.25, 0.25, 0.2664], ["Si", 0.0, 0.5, 0.2664], ["Si", 0.25, 0.75, 0.2664], ["Si", 0.5, 0.0, 0.2664], ["Si", 0.75, 0.25, 0.2664], ["Si", 0.5, 0.5, 0.2664], ["Si", 0.75, 0.75, 0.2664], ["Si", 0.125, 0.375, 0.222], ["Si", 0.375, 0.125, 0.222], ["Si", 0.125, 0.875, 0.222], ["Si", 0.375, 0.625, 0.222], ["Si", 0.625, 0.375, 0.222], ["Si", 0.875, 0.125, 0.222], ["Si", 0.625, 0.875, 0.222], ["Si", 0.875, 0.625, 0.222], ["Si", 0.0, 0.25, 0.1776], ["Si", 0.25, 0.0, 0.1776], ["Si", 0.0, 0.75, 0.1776], ["Si", 0.25, 0.5, 0.1776], ["Si", 0.5, 0.25, 0.1776], ["Si", 0.75, 0.0, 0.1776], ["Si", 0.5, 0.75, 0.1776], ["Si", 0.75, 0.5, 0.1776], ["Si", 0.125, 0.125, 0.1332], ["Si", 0.375, 0.375, 0.1332], ["Si", 0.125, 0.625, 0.1332], ["Si", 0.375, 0.875, 0.1332], ["Si", 0.625, 0.125, 0.1332], ["Si", 0.875, 0.375, 0.1332], ["Si", 0.625, 0.625, 0.1332], ["Si", 0.875, 0.875, 0.1332], ["Si", 0.0004, 0.999, 0.0869], ["Si", 0.2515, 0.2483, 0.0874], ["Si", 0.9955, 0.5059, 0.0904], ["Si", 0.2499, 0.7486, 0.0882], ["Si", 0.493, 0.0067, 0.0868], ["Si", 0.7549, 0.2456, 0.0902], ["Si", 0.5, 0.5003, 0.0886], ["Si", 0.7479, 0.7534, 0.0874], ["Si", 0.1187, 0.377, 0.049], ["Si", 0.3749, 0.1355, 0.0365], ["Si", 0.1263, 0.8742, 0.0421], ["Si", 0.3749, 0.6227, 0.0426], ["Si", 0.6301, 0.372, 0.0486], ["Si", 0.8776, 0.126, 0.0418], ["Si", 0.618, 0.878, 0.0437], ["Si", 0.8759, 0.6306, 0.043], ["Si", 0.9817, 0.2805, 0.0009], ["Si", 0.2655, 0.9794, 0.9963], ["Si", 0.026, 0.7259, 0.998], ["Si", 0.2264, 0.5088, 0.0035], ["Si", 0.5338, 0.2484, 0.9964], ["Si", 0.7212, 0.0261, 0.002], ["Si", 0.4739, 0.7731, 0.9995], ["Si", 0.7701, 0.4777, 0.0054], ["O", 0.8163, 0.138, 0.805], ["O", 0.6267, 0.132, 0.9833], ["Hf", 0.0292, 0.5675, 0.7883], ["O", 0.4587, 0.5603, 0.8823], ["Hf", 0.043, 0.5629, 0.6754], ["Hf", 0.6012, 0.4644, 0.915], ["O", 0.6403, 0.6533, 0.692], ["O", 0.7769, 0.9524, 0.9588], ["O", 0.82, 0.1764, 0.7218], ["O", 0.9405, 0.9062, 0.6783], ["Ti", 0.5587, 0.9463, 0.8397], ["Ti", 0.0925, 0.6606, 0.9092], ["O", 0.2902, 0.2437, 0.752], ["Hf", 0.1579, 0.3558, 0.9149], ["Ti", 0.5793, 0.4479, 0.7653], ["O", 0.0519, 0.5017, 0.9095], ["Ti", 0.6581, 0.6104, 0.5251], ["O", 0.9964, 0.7608, 0.9461], ["O", 0.1383, 0.9206, 0.8492], ["Hf", 0.6804, 0.2091, 0.8403], ["O", 0.5975, 0.7949, 0.866], ["O", 0.3713, 0.8714, 0.4557], ["Ti", 0.1571, 0.2755, 0.55], ["O", 0.3487, 0.7147, 0.83], ["O", 0.2624, 0.4293, 0.96], ["O", 0.2503, 0.4272, 0.8611], ["O", 0.6091, 0.0654, 0.7241], ["O", 0.6679, 0.015, 0.5582], ["O", 0.7051, 0.4116, 0.7109], ["Hf", 0.3853, 0.2685, 0.6046], ["Hf", 0.4393, 0.11, 0.7596], ["O", 0.0663, 0.6802, 0.7323], ["O", 0.7201, 0.7105, 0.4846], ["O", 0.9745, 0.4574, 0.7336], ["O", 0.4083, 0.666, 0.6295], ["O", 0.2506, 0.7045, 0.9133], ["O", 0.4341, 0.4069, 0.6471], ["Ti", 0.5036, 0.5714, 0.6604], ["Hf", 0.2914, 0.8124, 0.6218], ["O", 0.9736, 0.9279, 0.7721], ["O", 0.1891, 0.729, 0.4807], ["O", 0.4303, 0.7554, 0.7166], ["Hf", 0.3423, 0.3668, 0.7049], ["O", 0.7935, 0.541, 0.552], ["Ti", 0.1265, 0.044, 0.8968], ["O", 0.523, 0.1634, 0.6482], ["O", 0.3811, 0.0175, 0.7064], ["O", 0.2186, 0.8286, 0.5657], ["O", 0.1279, 0.616, 0.9864], ["O", 0.8736, 0.873, 0.454], ["O", 0.1812, 0.9497, 0.6486], ["O", 0.3735, 0.8791, 0.9834], ["O", 0.8614, 0.8337, 0.8645], ["O", 0.4396, 0.9247, 0.6175], ["O", 0.2226, 0.8258, 0.7627], ["Ti", 0.755, 0.5303, 0.6698], ["Ti", 0.343, 0.5281, 0.8335], ["Hf", 0.6245, 0.8677, 0.5903], ["O", 0.5316, 0.1246, 0.8176], ["O", 0.7507, 0.8502, 0.7241], ["O", 0.4035, 0.9211, 0.8674], ["Ti", 0.9086, 0.2936, 0.6202], ["O", 0.6264, 0.6284, 0.7822], ["Hf", 0.804, 0.0092, 0.7565], ["O", 0.8722, 0.3775, 0.9886], ["O", 0.0119, 0.1824, 0.6442], ["O", 0.5132, 0.0432, 0.4864], ["O", 0.0613, 0.9684, 0.4919], ["O", 0.1776, 0.1874, 0.8809], ["Hf", 0.0957, 0.8767, 0.7098], ["O", 0.5518, 0.5149, 0.4926], ["O", 0.2715, 0.3759, 0.5686], ["Ti", 0.8061, 0.8165, 0.6652], ["O", 0.6883, 0.8961, 0.7976], ["O", 0.934, 0.4359, 0.8158], ["O", 0.4449, 0.5215, 0.7212], ["O", 0.8705, 0.3737, 0.4584], ["Hf", 0.5907, 0.7806, 0.7459], ["O", 0.1959, 0.2384, 0.4935], ["Ti", 0.2988, 0.8765, 0.8148], ["O", 0.4649, 0.9082, 0.786], ["Ti", 0.1618, 0.1164, 0.6496], ["O", 0.5112, 0.2861, 0.7317], ["O", 0.6978, 0.5288, 0.9632], ["O", 0.9868, 0.7308, 0.5378], ["O", 0.2217, 0.1554, 0.5893], ["O", 0.2257, 0.5533, 0.7842], ["O", 0.5161, 0.7189, 0.9522], ["Hf", 0.7336, 0.6955, 0.8354], ["O", 0.7166, 0.5644, 0.8732], ["O", 0.6756, 0.3195, 0.8881], ["O", 0.0371, 0.5038, 0.4961], ["O", 0.6425, 0.515, 0.6286], ["O", 0.9057, 0.4345, 0.652], ["O", 0.0635, 0.578, 0.6115], ["Ti", 0.601, 0.1327, 0.5243], ["O", 0.1997, 0.0084, 0.9488], ["Hf", 0.4238, 0.7413, 0.8966], ["Ti", 0.8178, 0.9652, 0.9028], ["O", 0.054, 0.2521, 0.9556], ["O", 0.2128, 0.4962, 0.696], ["O", 0.8748, 0.6578, 0.6744], ["O", 0.7122, 0.2166, 0.491], ["O", 0.1946, 0.7374, 0.6745], ["O", 0.4983, 0.2244, 0.5581], ["O", 0.6427, 0.9072, 0.6564], ["O", 0.6848, 0.0389, 0.8748], ["O", 0.788, 0.8036, 0.6066], ["Ti", 0.1634, 0.1413, 0.7667], ["O", 0.0365, 0.2271, 0.783], ["O", 0.7563, 0.2446, 0.6321], ["O", 0.5755, 0.7187, 0.5586], ["O", 0.9991, 0.3368, 0.5688], ["O", 0.1262, 0.0674, 0.715], ["O", 0.5115, 0.3377, 0.9549], ["Ti", 0.11, 0.8236, 0.5204], ["O", 0.3783, 0.3704, 0.461], ["O", 0.894, 0.6985, 0.7976], ["O", 0.2781, 0.2341, 0.6636], ["O", 0.2823, 0.0496, 0.7956], ["O", 0.9548, 0.0508, 0.8986], ["O", 0.4607, 0.4337, 0.8037], ["Hf", 0.8866, 0.3233, 0.7686], ["Ti", 0.5041, 0.0077, 0.6679], ["Hf", 0.277, 0.6589, 0.7307], ["O", 0.0736, 0.6867, 0.846], ["Hf", 0.6659, 0.2309, 0.6903], ["O", 0.697, 0.35, 0.7921], ["Ti", 0.9922, 0.8298, 0.8253], ["Hf", 0.9729, 0.5563, 0.5544]]}, "definitions": "The barrier for holes is the channel's valence edge less the insulator's, and that for electrons is the insulator's conduction edge less the channel's. By our own rule, the glass's valence edge passes over one filled level for every 20 anions, which in oxides usually puts it 0.2 to 0.7 eV under the highest, and with nitrogen can put it further. Its conduction edge passes over up to as many empty levels that are spread over fewer than ten atoms.", "notes_on_the_results": {"why_null": "Most of this design's stacks have no gap, so charge can cross their interfaces and pin the line-up. The mean barriers are left null, as are those of each stack with no gap."}, "run_times": ["r²SCAN and HSE06 on the channel's crystal in our DFT code (8 atoms): 26 s on 16 vCPUs (Intel Xeon).", "melt, quench and vibrations of the glass with PET-MAD, 6 runs (102 atoms): 2,140 to 2,190 s each on 4 vCPUs (AMD EPYC).", "r²SCAN relaxation of the glass in our DFT code, 6 runs (102 atoms): 198 to 529 s each on 16 vCPUs (AMD EPYC, Intel Xeon).", "levels of the glass in our DFT code, once with HSE06 and twice with dielectric-dependent PBE0, 6 runs (102 atoms): 435 to 1,007 s each on 16 vCPUs (AMD EPYC, Intel Xeon).", "melt and quench of the insulator on the channel with PET-MAD, 10 runs (218 atoms): 1,124 to 1,608 s each on 16 vCPUs (AMD EPYC).", "r²SCAN relaxation of the stack in our DFT code, 10 runs (218 atoms): 143 to 452 s each on 16 vCPUs (AMD EPYC)."]}